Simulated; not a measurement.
{"property": "binding of a point defect to a dislocation", "host": "AlP", "host_structure": "zinc-blende", "dislocation": "30° Shockley partial", "burgers_vector": "1/6⟨112⟩, 2.24 Å long", "line": "⟨110⟩", "glide_plane": "{111}", "core": "Al core", "form": "glide set, with its core atoms paired along the line", "defect": "Be in place of Al", "series": ["Substitutes for Al, and its vacancy, at the 30° Shockley partial (Al core) in AlP, by defect", "Be in place of Al at the dislocations of AlP, by dislocation"], "definition": "The defect's energy in the perfect crystal less that at its best place found at the core, each over the same cell without it, so that a positive value means attraction. The defect is defined by the atoms added and removed, and may take any shape. The main value has the Fermi level 55% of the way up each method's own gap, which is about as near to the middle as the clean cores stay neutral in HSE06, and on each side the charge that HSE06 makes stable there, among those found. The cores' own bands keep their filling.", "cell": "A periodic cell of 576 atoms, 15.5 Å long along the line, has two straight dislocations of opposite sign, joined by a ribbon of intrinsic stacking fault. Each lies 19 Å from the nearest other, and the cell was strained to cancel its mean stress, except along the line. The two cores are chemically unlike, and can carry opposite charges, which shifts each one's electrostatic potential. One dislocation takes the defect.", "method": "Plane-wave PAW DFT in our DFT code, at 0 K, with no vibrations or spin–orbit coupling. Every run has a cutoff of 330 eV (the middle of its fade, and below the program's default for many elements) and Gaussian smearing of 0.01 eV. r²SCAN relaxed the structures, at its own lattice. The values in HSE06 and a dielectric-dependent r²SCAN hybrid (13.6% exact exchange, which is 1/ε∞ in r²SCAN) are single points on those. Each supercell's energy follows our DFT code's search for lower electronic states, magnetic ones included. The reference is a perfect supercell of 576 atoms with the same length along the line. Forces are under 0.02 eV/Å, at the k-point (¼, ¼, ¼). Charged cells have Kumagai and Oba's correction, with r²SCAN's static permittivity (a mean of 9.5), and the two cells are aligned by the potential at the atoms farthest from the cores. A charge counts only where our own test finds its carriers bound to the defect, and not spread through the cell or along a core. A carrier that only a hybrid's own relaxation would trap is missed.", "search": "At the core the learned potential PET-MAD made 62 relaxations, from unlike sites and from random leaps. At each charge of the main search another learned potential relaxed 41 starts. DFT relaxed 34 structures: the lowest of those and some sites picked for their strain or bonding, and at other charges its own lowest and some with a bond opened, and some for their likeness to the crystal's best. The perfect crystal was searched likewise, with 5 in DFT.", "known_errors": "This kind of calculation missed its small check against measurements. In Si, r²SCAN binds neutral O 44% and neutral B 90% more strongly than measured, and neutral Au 53% more weakly, though measurements average over sites. A weaker check of sites, mostly against images of nitride alloys, passed with 9 of 10: in eight cases in GaN, AlN and diamond (four from one experiment) r²SCAN puts the solute on the observed side of the core, as its size alone would, and in GaN it picks the dislocation that gathers more Al, but not the one that gathers more Mg. Binding energies in other hosts, and the charge levels, are unchecked. In 15 repeats, a cell with 1.8 times the atoms changed r²SCAN's binding by 0.025 eV (3%) on average, and by up to 0.08 eV (20%) for a charged dopant in GaAs. In 5, a longer line changed it by 0.016 eV (1%) on average. In 29 random cases, two searches from different seeds, one twice as wide and neither with exchanges of atoms, gave main values within 0.05 eV in 25. For a vacancy and an interstitial in SiC they differed by 0.6 and 0.7 eV (19 and 66%). In 6 cases the energy at some charge differed by over 0.1 eV, so the other charges and the levels are less sure. On 67 bindings in 14 semiconductors, r²SCAN in VASP differed by 0.024 eV (2%) on average, and at most by 0.18 eV (43%), for Cu in InP. That leaves out five in which VASP ended in another spin state, and those in which it gave no value. In 58 tests of r²SCAN, PBEsol and RPBE on small cells, these settings gave forces within 0.5% of those at 600 eV with the default cores.", "doubts": ["A charged defect's binding here includes the electrostatic potential of a charged line, which depends on the distance to the other core, and in a real crystal on its screening.", "Some of these results are doubtful; see the notes after them."], "charge": {"at_the_core": 1, "in_the_perfect_crystal": -1}, "binding_energy_eV": {"r²SCAN": 1.13, "HSE06": 1.22, "dielectric-dependent r²SCAN hybrid": 1.22}, "agreement": "All find attraction. They span 0.09 eV, or 8% of their mean size.", "by_charge": {"+3": {"r²SCAN at the core": "3 P at 2.11–2.13 Å, 0.0 μB, but not stable while the clean core is neutral, so the core itself may hold these carriers", "r²SCAN in the perfect crystal": "not calculated"}, "+2": {"r²SCAN at the core": "3 P at 2.11–2.13 Å, 1.0 μB, but not stable while the clean core is neutral, so the core itself may hold these carriers", "r²SCAN in the perfect crystal": "not calculated"}, "+1": {"r²SCAN at the core": "3 P at 2.11–2.13 Å, 0.0 μB", "r²SCAN in the perfect crystal": "leaves holes in a band"}, "0": {"r²SCAN at the core": "3 P at 2.14–2.18 Å, 1.0 μB", "r²SCAN in the perfect crystal": "leaves holes in a band"}, "−1": {"r²SCAN at the core": "4 P at 2.16–2.22 Å, 0.0 μB", "r²SCAN in the perfect crystal": "4 P at 2.23 Å, 0.0 μB", "binding_eV": {"r²SCAN": -0.12, "HSE06": -0.11}}}, "charge_levels": {"about": "Transitions between the charges that count, in eV above the perfect crystal's valence edge, so with no shallow, hydrogen-like ones. HSE06 has only the charges that r²SCAN makes stable, or nearly so, in or near its gap, at the core or in the crystal. The core's are given only within the window in which the clean core stays neutral, as judged by the clean array's bands and by opening a bond to trap two carriers. Here it's narrowed by a deeper trap, which separate runs found by relaxing a guest's charged form without the guest.", "r²SCAN": {"crystal's_gap": 1.92, "in_the_perfect_crystal": "none found", "window": [1.04, 1.85], "at_the_core": {"+1/−1": 1.68}, "binding_eV_with_the_Fermi_level_at_the_window's_ends": [1.17, -0.12]}, "HSE06": {"crystal's_gap": 2.28, "in_the_perfect_crystal": "none found", "window": [1.26, 2.28], "at_the_core": {"+1/−1": 1.92}, "binding_eV_with_the_Fermi_level_at_the_window's_ends": [1.21, -0.11]}}, "by_place": {"about": "r²SCAN's binding at each unlike place that it relaxed, with the charge −1 there and in the perfect crystal. It leaves out 4 where the defect didn't hold that charge or the other dislocation changed, which may be lower.", "columns": ["x from the core's middle (Å)", "y", "the clean site's volume (% over the crystal's)", "nearest atoms", "binding (eV)"], "rows": [[-9.5, -9.2, 0.1, "4 P at 2.23–2.24 Å", -0.02, "between the dislocations"], [-1.0, 3.6, -2.4, "4 P at 2.16–2.22 Å", -0.12], [2.3, 3.6, -2.9, "4 P at 2.17–2.27 Å", -0.14], [-1.7, -2.8, 2.1, "4 P at 2.19–2.41 Å", -0.18], [-1.0, 3.6, -4.9, "4 P at 2.18–2.22 Å", -0.2], [1.9, -2.8, 4.5, "4 P at 2.24–2.33 Å", -0.24], [0.1, 0.6, 4.0, "3 P + 1 Al at 2.15–2.45 Å", -0.4]]}, "structures_in_r²SCAN": {"about": "Of the main states. Atoms are given in Å from the guest, with z along the line, and at the core y normal to {111}. The crystal's nearest neighbours are 2.37 Å apart. A Löwdin charge depends on its basis, and suits only a comparison of the two places.", "clean_core": {"period_ang": 7.75, "in_7.75_ang_of_line": {"rings_of_3_4_5_or_7_atoms": {"5": 3}, "atoms_without_their_four_usual_neighbours": {"Al bonded to 1 Al and 3 P": 2}}, "shortest_and_longest_bonds_ang": {"Al–P": [2.32, 2.46], "Al–Al": [2.59, 2.59]}, "least_and_greatest_bond_angle_deg": [87, 127]}, "at_the_core": {"ang_from_the_core's_middle": 0.6, "side": "the extra half-plane's (compressed)", "clean_site's_Voronoi_volume_percent_over_the_crystal's": 4.0, "clean_site's_neighbours": {"Al": 1, "P": 3}, "electron's_potential_energy_at_the_clean_site_over_the_far_atoms'_eV": 0.92, "nearest_atoms": "3 P at 2.11–2.13 Å", "ang_off_its_site": 0.67, "host_atoms_that_moved_over_0.3_bonds": 0, "Lowdin_charge_e": 1.37, "moment_added_to_the_cell_muB": 0.0, "charge_correction_eV": 0.08, "atoms": ["Be 0.00 0.00 0.00", "P 0.02 2.11 0.08", "P 1.83 -1.00 -0.43", "P -1.83 -0.98 0.47", "Al -3.04 -0.23 -1.50", "Al 3.07 -0.22 1.48", "Al -1.07 2.96 -1.82", "Al 2.20 2.96 -0.12", "Al -1.11 2.96 1.98", "Al -1.73 -3.35 0.74", "Al 1.71 -3.37 -0.75", "Al 3.11 -0.24 -2.27", "Al -3.11 -0.23 2.32", "Al -0.02 -0.02 3.92", "P -1.91 -1.01 -3.44", "P 1.97 -1.06 3.45", "P -3.26 2.12 -1.67"]}, "in_the_perfect_crystal": {"nearest_atoms": "4 P at 2.23 Å", "ang_off_its_site": 0.0, "host_atoms_that_moved_over_0.3_bonds": 0, "Lowdin_charge_e": 1.39, "moment_added_to_the_cell_muB": 0.0, "charge_correction_eV": 0.08, "atoms": ["Be 0.00 0.00 0.00", "P 0.00 2.23 0.00", "P -2.10 -0.74 0.00", "P 1.05 -0.74 -1.82", "P 1.05 -0.74 1.82", "Al -1.09 3.12 -1.89", "Al -3.31 -0.01 -1.89", "Al -1.09 3.12 1.89", "Al -2.22 -3.10 0.00", "Al 2.18 3.12 0.00", "Al -3.31 -0.01 1.89", "Al 1.11 -3.10 -1.92", "Al 3.29 -0.01 -1.92", "Al 1.11 -3.10 1.92", "Al 3.29 -0.01 1.92", "Al 0.02 -0.01 -3.81", "Al 0.02 -0.01 3.82"]}}, "notes_on_the_results": {"doubts": ["In HSE06 the clean cell would itself take up charge at that Fermi level, so the neutral line isn't the true reference there."]}, "run_times": ["r²SCAN relaxation of the host alone in the dipole's cell, with a search for lower electronic states, in our DFT code (576 atoms): 26 s on one H100.", "a search of a defect's sites and shapes, with the learned potential PET-MAD, 2 runs (576 atoms): 216 to 230 s each on 16 vCPUs (AMD EPYC).", "r²SCAN relaxation of the defect in the dipole's cell, with a search for lower electronic states, in our DFT code, 34 runs (576 atoms): 25 to 71 s each on one H100.", "relaxations with a learned potential, and not DFT, 8 runs (576 atoms): 2 to 7 s each on one shared H100.", "r²SCAN relaxation of the host after the guest has left, in the dipole's cell, with a search for lower electronic states, in our DFT code, 2 runs (576 atoms): 34 to 46 s each on one H100.", "HSE06 single point of the defect in the dipole's cell, with a search for lower electronic states, in our DFT code, 5 runs (576 atoms): 44 to 54 s each on one H100.", "HSE06 single point of the host alone in the dipole's cell, with a search for lower electronic states, in our DFT code (576 atoms): 45 s on one H100.", "r²SCAN relaxation of carriers that the clean core traps, in the dipole's cell, with a search for lower electronic states, in our DFT code, 2 runs (576 atoms): 24 to 43 s each on one H100.", "HSE06 single point of carriers that the clean core traps, in the dipole's cell, with a search for lower electronic states, in our DFT code (576 atoms): 45 s on one H100.", "dielectric-dependent r²SCAN hybrid single point of the defect in the dipole's cell, with a search for lower electronic states, in our DFT code (576 atoms): 78 s on one H100.", "dielectric-dependent r²SCAN hybrid single point of the host alone in the dipole's cell, with a search for lower electronic states, in our DFT code (576 atoms): 65 s on one H100.", "r²SCAN relaxation of the host alone in the perfect supercell, with a search for lower electronic states, in our DFT code (576 atoms): 24 s on one H100.", "r²SCAN relaxation of the defect in the perfect supercell, with a search for lower electronic states, in our DFT code, 5 runs (576 atoms): 26 to 46 s each on one H100.", "HSE06 single point of the defect in the perfect supercell, with a search for lower electronic states, in our DFT code (576 atoms): 48 s on one H100.", "HSE06 single point of the host alone in the perfect supercell, with a search for lower electronic states, in our DFT code (576 atoms): 44 s on one H100.", "dielectric-dependent r²SCAN hybrid single point of the defect in the perfect supercell, with a search for lower electronic states, in our DFT code (576 atoms): 67 s on one H100.", "dielectric-dependent r²SCAN hybrid single point of the host alone in the perfect supercell, with a search for lower electronic states, in our DFT code (576 atoms): 68 s on one H100."]}